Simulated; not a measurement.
{"formula": "Y2AlGe2", "space_group": "Immm", "property": "orbital make-up of the electronic states", "method": {"name": "r²SCAN, with Löwdin's projections of the states", "program": "our DFT code", "known_error": "In our tests on 61 crystals, our DFT code and VASP agreed within 0.05 eV on a centre and 1 point on a share nine times in ten, but another choice of orbitals often changes a share by 10 to 60% of itself, and typically moves a centre by 0.1 eV, or by 0.3 for an early metal's d and 0.7 for a metal's p."}, "notes": ["Our DFT code projects the states on free atoms' orbitals, made orthogonal by Löwdin's method, and our own script averages over energy, so counts and shares are approximate.", "A shell's centre is the mean energy of the middle 80% of its filled states, over all its element's atoms, and its marks are the means around their 10% and 90% points. Its count includes its share of the bonds, so a formally empty shell has one too.", "Energies are from the Fermi level, and states are counted down to −17 eV. A shell may have gaps between its marks, so its centre is a mean and needn't be a level. Weight in a distant band can pull a mark far out, and the centre too.", "Densities of states are of both spins, and are converged to about 5%, except beside narrow peaks and in dips. Those at the Fermi level are averaged over about 0.1 eV, so beside a steep edge they take in its tail.", "The rest of the states lies in shells that aren't named, such as most elements' outer s, or in no orbital, as between the atoms. Most metals' empty p shells aren't projected on, so their neighbours' counts and shares take in part of that weight.", "The d shell of Y is wide enough to take in part of the neighbours' states, so its weight in the filled states and at the Fermi level can be too high."], "structure": {"cell": {"a": 4.092, "b": 5.986, "c": 8.717}, "sites": [["Y", "4i", 0, 0, 0.2882], ["Al", "2b", 0, 0.5, 0.5], ["Ge", "4g", 0, 0.2832, 0]], "relaxed_in": "r²SCAN", "starting_structure": "a calculated one from the Alexandria database"}, "values": {"filled_shells": {"Y 4d": {"electrons_per_atom": 2.1, "centre_eV": -1.96, "lower_mark_eV": -7.1, "upper_mark_eV": -0.2}, "Al 3p": {"electrons_per_atom": 2.1, "centre_eV": -3.32, "lower_mark_eV": -9.2, "upper_mark_eV": -0.7}, "Ge 4s": {"electrons_per_atom": 1.3, "centre_eV": -8.68, "lower_mark_eV": -10.5, "upper_mark_eV": -3.7}, "Ge 4p": {"electrons_per_atom": 3.0, "centre_eV": -2.81, "lower_mark_eV": -6.2, "upper_mark_eV": -0.9}}, "states_at_the_fermi_level_per_eV_per_atom": 0.5, "mean_states_per_eV_per_atom_in_ranges_from_the_fermi_level": {"−1.5 to 0 eV": 0.59, "−0.3 to 0 eV": 0.6, "0 to 0.3 eV": 0.36, "0 to 1.5 eV": 0.29}, "shares_at_the_fermi_level_percent": {"Y 4d": 65, "Ge 4p": 18, "Al 3p": 7, "Ge 4s": 2, "the rest": 9}, "states_at_the_fermi_level_per_eV_per_atom_of_its_element": {"Y 4d": 0.8, "Al 3p": 0.17, "Ge 4s": 0.024, "Ge 4p": 0.22}}, "ground_state": {"method": "r²SCAN", "program": "our DFT code", "energy_above_hull_meV_per_atom": 5, "magnetic_order": "none"}, "notes_on_the_results": {"notes": ["Within 1.5 eV of the Fermi level the density of states, per eV and atom and averaged over about 0.1 eV, is highest (0.90) at −1.45 eV. It stays above half of that from −1.88 to −1.18 eV, which reaches beyond those 1.5 eV. Within 1.5 eV of the Fermi level it is lowest (0.19) at +0.50 eV."]}, "run_times": {"this_property": ["Our DFT code, r²SCAN single point with density of states (5 atoms, 11×11×11 k-mesh, 19×19×19 k-mesh for the density of states): 19 s on 16 vCPUs (AMD EPYC)."]}}